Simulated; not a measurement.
{"formula": "ZnMn2O4", "space_group": "I4_1/amd", "property": "the electronic and static permittivities, Born charges and optical vibrations at Γ", "method": {"name": "the dielectric response, starting from the crystal as relaxed in HSE06", "program": "our DFT code", "run_in": "HSE06", "as_run": ["Our DFT code calculated the response to a field and the vibrations at Γ by perturbation theory in HSE06, for the relaxed crystal, in its magnetic order and averaged over that order's domains. The force constants come from a coarser k-mesh than usual, on which soft polar vibrations come out too soft."], "by_quantity": ["birefringence: HSE06, of the electrons alone, at long wavelengths; in size", "refractive index: HSE06, of the electrons alone, at long wavelengths"], "in_general": "Perturbation theory gives the electronic permittivity and, except in most magnets, the Born charges. Where it can't take the ground state's functional, another stands in. Harmonic vibrations give the ions' part. Against measurements, r²SCAN's electronic permittivity was typically 5% off (HSE06's 2%), at worst 31% high or 66% low, and the top frequency 3%. Across 120 crystals, r²SCAN's static permittivity was typically 4% off below 20, and 21% above. Our DFT code gives the electrons' response and force constants. A repeat uses VASP. Our own scripts take slopes where runs give only forces or Berry phases, impose symmetry and sum rules, find the modes, and apply Gonze and Lee's formulas."}, "caution": "Some of these results are doubtful; see the notes after them.", "structure": {"origin_choice": 2, "cell": {"a": 5.701, "c": 9.312}, "sites": [["Zn", "4a", 0, 0.75, 0.125], ["Mn", "8d", 0, 0, 0.5], ["O", "16h", 0, 0.0258, 0.2544]], "relaxed_in": "HSE06", "starting_structure": "a measured one from the Crystallography Open Database"}, "values": {"electronic_permittivity": 4.49, "static_permittivity": 11.0, "refractive_index": 2.119, "birefringence": 0.244, "lowest_optical_vibration_at_Γ_in_cm⁻¹": 132, "highest_vibration_at_Γ_without_the_longitudinal_shift_in_cm⁻¹": 694, "highest_vibration_at_Γ_with_the_longitudinal_shift_in_cm⁻¹": 741}, "notes_on_the_results": {"notes": ["Our DFT code calculated the response to a field and the vibrations at Γ by perturbation theory in HSE06, for the relaxed crystal, in its magnetic order and averaged over that order's domains. The force constants come from a coarser k-mesh than usual, on which soft polar vibrations come out too soft.", "Electronic permittivity ε∞, with the ions held: 4.83 in the plane of a and b and 3.81 along c, with a mean of 4.49. Well below the gap and above the vibrations, the mean gives a refractive index of 2.119, and the birefringence is 0.244, with the lower index for a field along c.", "Born charges in e, as means over directions: Zn +2.39, Mn +3.06 (principal values +2.30, +2.35 and +4.53), O −2.13 (principal values −2.51, −2.17 and −1.70).", "Static permittivity, with the ions free and the cell held: 10.6 in the plane of a and b and 11.7 along c, with a mean of 11.0. Of the 6.51 that the ions add to the mean, 2.44 comes from the vibration at 288 cm⁻¹ (kinetic energy 74% O and 21% Mn), 2.28 from that at 507 cm⁻¹ (68% O and 32% Mn) and 0.60 from that at 252 cm⁻¹ (42% O, 41% Mn and 17% Zn). The lowest vibration that adds 0.1 or more is at 166 cm⁻¹ (59% Mn and 33% Zn), and adds 0.35. The polar vibrations' mean frequency, weighted by what each adds and taken over inverse squares, is 315 cm⁻¹. That leaves out those under 166 cm⁻¹, which together add only 0.09.", "Optical vibrations at Γ, without the longitudinal shift, run from 132 to 694 cm⁻¹, and number 39. The lowest one's kinetic energy is 73% Mn, 16% O and 11% Zn, and the highest one's 100% O. With the field that a long polar wave brings, the highest frequency in any direction is 741 cm⁻¹, and that vibration's kinetic energy is 70% O and 28% Mn."]}, "run_times": {"this_calculation": ["Our DFT code, HSE06 DFPT Γ-point phonons with their ground state (14 atoms, 3×3×3 k-mesh, spin-polarised): 32 min on 16 vCPUs (Intel Xeon).", "Our DFT code, HSE06 single point (14 atoms, 4×4×4 k-mesh, spin-polarised): 31 s on 16 vCPUs (AMD EPYC).", "Our DFT code, HSE06 DFPT permittivity and Born charges with their ground state (14 atoms, 4×4×4 k-mesh, spin-polarised): 5.5 min on 32 vCPUs (AMD EPYC).", "Together these used 12 vCPU-hours."]}}